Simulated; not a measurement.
{"formula": "Pt2HfSi", "space_group": "Cmcm", "property": "electric field gradients and quadrupole couplings", "method": {"name": "r²SCAN", "program": "dft", "known_error": "These runs use's own PAW data, which differ from the ground state's."}, "notes": ["The gradients are for atoms at rest. Vzz is the tensor's principal value of largest size. A coupling is the size of eQVzz/h, for the isotope's tabulated quadrupole moment Q (Stone, IAEA, INDC(NDS)-0833, 2021).", "Spin–orbit coupling is left out, which can move the gradients at and beside Pt and Hf. In our tests it moved some heavy elements' by next to nothing, and Bi's in Bi₂Se₃ by over half.", "We haven't compared a gradient at Pt with measurement, so the known error doesn't cover it."], "caution": "Some of these results are doubtful; see the notes after them.", "values": {"sites": {"Pt": {"Vzz_1e21_V_per_m2": -6.61, "asymmetry": 0.97}, "Hf": {"Vzz_1e21_V_per_m2": -4.27, "asymmetry": 0.02, "isotope": "177Hf", "quadrupole_coupling_size_MHz": 348, "highest_NQR_line_MHz": 74.6}, "Si": {"Vzz_1e21_V_per_m2": -0.25, "asymmetry": 0.37}}}, "structure": {"cell": {"a": 3.839, "b": 9.633, "c": 6.875}, "sites": [["Pt", "8f", 0, 0.1389, 0.0477], ["Hf", "4c", 0, 0.4422, 0.25], ["Si", "4c", 0, 0.7258, 0.25]], "relaxed_in": "r²SCAN", "starting_structure": "a calculated one from the Open Quantum Materials Database"}, "ground_state": {"method": "r²SCAN", "program": "dft", "energy_above_hull_meV_per_atom": 12, "magnetic_order": "none"}, "notes_on_the_results": {"notes": ["By Löwdin's projections in the DFT code, Pt's d orbitals hold 8.93 electrons, and dxy + dx²−y² − (dxz + dyz)/2 − dz² is +0.02, with z along the axis of Vzz. These counts move charge from anions to cations, so they compare only between sites with like neighbours, and to about 0.03 electron. A positive imbalance makes Vzz more positive, but uneven p orbitals, which aren't counted, often outweigh it.", "The gradient at Pt is what is left of large parts that cancel.", "At Hf and Si, a coarser mesh of k-points may change the gradient by up to a quarter, or by 0.04 × 10²¹ V/m² where it is small.", "Where the asymmetry is near 1, Vzz's sign and axis say little."]}, "run_times": {"this_property": ["r²SCAN single point with electric field gradients (8 atoms, 3,240 k-points): 96 s on 4 vCPUs (Intel Xeon).", "r²SCAN single point with electric field gradients on a coarser k-mesh as a check (8 atoms, 1,470 k-points): 31 s on 4 vCPUs (Intel Xeon).", "r²SCAN single point (8 atoms, 750 k-points): 35 s on 4 vCPUs (AMD EPYC).", "Together these used 11 vCPU-minutes."]}}